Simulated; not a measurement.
{"material": "amorphous SiO₂/largely crystalline HfO₂ with an oxide layer of 75% Ga and 25% La", "family": "dipole layers between amorphous silica and largely crystalline hafnia", "design": {"dopant": "Ga", "codopant": "La", "share": 25}, "added_cations_1e14_per_cm2": {"Ga": 5.44, "La": 1.81}, "method": "Learned potentials made this structure. NEP89 quenched the two films, and PET-MAD relaxed them, and then, with every mass set to 25 u, melted the middle of the stack at 5000 K, held it at 3200 K for 4.5 ps, cooled it to 1400 K in 9 ps and then to 100 K, and relaxed it. r²SCAN at 500 eV (PAW, Γ point, dipole correction) then relaxed it for up to 12 steps, towards 0.12 eV/Å. Atoms tagged 0 stayed where the potentials put them, and those tagged 2 moved as one body. The undoped stacks' and crystalline oxides' values were calculated beforehand in the DFT code, with the same PAW files. A threshold shift is the vacuum step of a blank, which is the same stack with a layer of HfO₂, less this stack's.", "check_against_measurements": "This method missed its check: for six elements, differences between mean shifts were 0.32 V off, where 0.25 was allowed and predicting no change gives 0.44. That supports a large change's direction, and not its size. The other quantities are unchecked. No measured shift was compared for Ga.", "limits": "There is no silicon channel, gate metal or fixed charge, and the layer was put at the interface by hand. The potentials have no explicit long-range electrostatics. PET-MAD's energies favour large dipoles more than r²SCAN's do, so it probably exaggerates differences between layers. The slab's free faces can set its gap. The melt's height is fixed by an assumed volume for each oxide, which the added thickness mostly repeats.", "note": "This is one small glass. Its step scatters from glass to glass by 0.6 to 1.2 V, depending on the layer, so only the mean of many is a prediction. A state's shares are as the DFT code divides it among the atoms, and another division would give other shares.", "zero_of_the_shifts": "The blank only adds HfO₂ to HfO₂, which should shift nothing, yet its vacuum step lies 0.26 ± 0.05 V from that of the stack with no layer, for an unknown cause. So the zero of these shifts is unsure by about that much, and those from the blank were mostly more negative than the measured ones. This layer's mean shift is negative from the blank and positive from the stack with no layer, so the calculation doesn't show which way it moves a threshold.", "threshold_shift_of_all_cells_V": {"mean": -0.151, "standard_error": 0.07, "cells": 128, "mean_from_the_stack_with_no_layer": 0.114}, "r2SCAN": {"vacuum_step_hafnia_less_silica_eV": -1.797, "slab_gap_eV": 4.403, "highest_filled_state_shares": {"Si": 0.0, "O": 0.94, "Hf": 0.01, "La": 0.0, "Ga": 0.04}, "lowest_empty_state_shares": {"Si": 0.02, "O": 0.53, "Hf": 0.27, "La": 0.04, "Ga": 0.14}, "threshold_shift_V": -0.295, "largest_force_left_eV_per_angstrom": 0.08, "dopants": {"Ga": {"effective_coordination_number": 4.07, "oxygen_bond_angstrom": 1.853, "share_of_its_oxygens_on_Si": 0.3, "share_of_its_oxygens_on_Hf": 0.65}, "La": {"effective_coordination_number": 5.71, "oxygen_bond_angstrom": 2.446, "share_of_its_oxygens_on_Si": 0.33, "share_of_its_oxygens_on_Hf": 0.67}}, "Si_O_Si_bridges": 44, "oxygens_on_one_Si": 8, "O_O_bonds": 0}, "structure_from_the_learned_potentials": {"cell_angstrom": [10.5, 10.5, 29.0], "elements": "Si O Si Si Si O O O O Si O O Si O O O O O Si O O Si O O Si Si O Si O Si O O O O Si O O Si O Si O O O Si Si O Si Si Si O Si O O O Si O O O O O O O O Si O O O O O Si O O O Hf Hf Hf Hf Hf Hf O Hf O Hf O O O O O Hf Hf O O O O Hf O O O Hf O O O O O Hf O O O O Hf Hf Hf Hf O O O O O O O O Hf O Hf O O O Hf O O O O Hf O O O O Hf O Hf O O Hf O O La O La Ga O O O Ga O Ga O O Ga Ga O O O Ga O", "tags": "11110110001110111110001100100110001001000111100100111100011001000011011112122121111121212221122221111212121121221211221111211221112211222222122211111111111111111111", "positions_angstrom": [[10.364, 9.296, 13.27], [9.648, 10.161, 12.082], [6.654, 7.979, 11.863], [2.421, 7.501, 9.632], [8.864, 7.868, 6.505], [10.281, 2.29, 12.018], [1.71, 6.565, 10.734], [5.533, 2.681, 6.842], [7.373, 4.471, 6.203], [2.384, 2.802, 9.058], [0.175, 7.777, 12.678], [9.175, 3.866, 10.352], [5.952, 5.201, 11.739], [10.433, 10.126, 8.733], [4.722, 10.332, 10.91], [8.89, 1.169, 9.993], [9.752, 7.121, 10.285], [3.289, 1.722, 9.839], [8.302, 7.375, 9.575], [9.747, 3.645, 5.554], [7.304, 3.575, 8.647], [9.928, 2.061, 5.934], [7.012, 6.39, 12.058], [4.408, 6.218, 15.488], [4.35, 5.27, 8.962], [6.373, 3.944, 7.353], [2.789, 8.834, 10.456], [0.784, 9.171, 7.721], [3.167, 4.187, 8.843], [5.006, 5.116, 14.467], [0.175, 5.075, 11.966], [6.188, 0.344, 5.824], [8.029, 0.079, 7.669], [1.421, 7.861, 8.407], [0.05, 3.659, 11.142], [2.064, 2.247, 7.595], [4.922, 0.519, 8.176], [6.42, 2.237, 11.933], [10.311, 8.581, 6.584], [8.949, 4.845, 6.335], [3.718, 6.763, 9.042], [3.898, 3.932, 14.856], [6.921, 8.91, 13.125], [8.452, 4.558, 9.142], [4.722, 0.966, 9.775], [1.906, 10.106, 7.038], [2.13, 1.106, 6.461], [9.208, 1.119, 11.576], [5.07, 1.144, 6.676], [5.334, 5.141, 7.694], [3.979, 9.041, 11.549], [5.086, 7.872, 11.428], [5.868, 1.932, 10.428], [7.662, 5.891, 9.554], [7.746, 10.481, 6.063], [3.649, 1.097, 5.878], [9.071, 6.394, 5.83], [5.159, 5.066, 10.346], [6.746, 3.81, 11.97], [9.815, 1.931, 7.563], [0.899, 1.515, 5.463], [3.517, 9.079, 13.081], [9.45, 4.824, 7.892], [9.256, 0.728, 8.502], [8.181, 7.773, 7.99], [7.981, 8.925, 5.624], [4.817, 5.342, 12.901], [7.794, 1.418, 12.319], [8.751, 1.072, 5.346], [0.276, 6.656, 11.473], [7.485, 8.411, 10.496], [1.169, 3.231, 10.051], [1.876, 8.864, 19.273], [7.028, 8.988, 23.225], [3.589, 4.881, 19.538], [8.778, 6.404, 22.126], [5.276, 1.152, 22.123], [1.78, 2.131, 18.319], [5.276, 6.402, 22.127], [8.811, 8.811, 19.828], [6.995, 4.791, 19.493], [8.821, 0.933, 16.339], [8.761, 1.996, 18.193], [7.182, 3.436, 17.666], [1.775, 10.283, 23.594], [1.794, 0.871, 20.017], [0.031, 4.996, 21.646], [1.792, 6.123, 19.927], [0.027, 8.991, 23.225], [1.776, 6.402, 22.13], [0.024, 10.245, 21.641], [7.322, 8.781, 17.745], [5.244, 0.877, 20.005], [3.525, 10.24, 21.639], [0.027, 3.739, 23.227], [7.028, 2.265, 21.835], [1.774, 2.589, 23.651], [3.388, 3.534, 17.64], [8.724, 7.433, 18.351], [3.516, 0.961, 18.057], [1.362, 0.276, 16.106], [8.778, 7.84, 23.652], [2.662, 8.322, 16.5], [5.276, 10.281, 23.596], [6.974, 9.949, 19.492], [0.028, 7.521, 21.835], [3.487, 6.197, 17.985], [1.798, 3.572, 19.706], [8.775, 10.282, 23.6], [3.551, 10.116, 19.587], [8.778, 1.153, 22.125], [3.527, 8.988, 23.224], [0.052, 9.939, 19.556], [1.777, 7.842, 23.654], [6.955, 0.949, 18.188], [9.158, 5.156, 15.831], [7.029, 10.238, 21.64], [3.526, 7.515, 21.838], [5.115, 8.943, 19.207], [1.532, 5.594, 16.324], [5.312, 6.034, 20.018], [5.289, 2.093, 18.04], [0.026, 2.273, 21.832], [3.076, 9.611, 14.942], [8.648, 6.144, 19.996], [7.028, 7.515, 21.836], [8.774, 5.031, 23.597], [1.67, 7.259, 17.898], [3.139, 1.12, 14.491], [6.47, 4.685, 14.918], [5.277, 2.589, 23.65], [3.523, 4.988, 21.644], [0.035, 4.731, 19.529], [0.113, 3.397, 17.739], [7.024, 4.989, 21.641], [3.526, 2.266, 21.836], [5.275, 5.03, 23.599], [3.525, 3.737, 23.227], [8.778, 2.59, 23.653], [1.774, 1.154, 22.122], [4.986, 9.523, 15.54], [5.277, 7.84, 23.65], [7.027, 3.737, 23.225], [1.777, 5.032, 23.606], [5.58, 1.816, 16.072], [5.226, 7.778, 17.12], [5.277, 3.594, 19.442], [7.028, 0.011, 14.718], [4.533, 2.223, 14.669], [8.763, 0.835, 19.944], [5.551, 1.763, 13.217], [0.082, 0.929, 18.241], [1.302, 1.392, 14.594], [9.48, 9.318, 14.66], [7.537, 4.728, 16.362], [1.185, 10.18, 13.642], [0.85, 3.067, 14.872], [10.138, 10.116, 16.288], [0.209, 4.316, 16.008], [7.17, 6.048, 17.777], [10.282, 8.752, 17.636], [10.399, 6.236, 18.18], [3.215, 4.956, 16.387], [8.798, 3.609, 19.619]]}, "structure_after_r2SCAN": {"cell_angstrom": [10.5, 10.5, 29.0], "elements": "Si O Si Si Si O O O O Si O O Si O O O O O Si O O Si O O Si Si O Si O Si O O O O Si O O Si O Si O O O Si Si O Si Si Si O Si O O O Si O O O O O O O O Si O O O O O Si O O O Hf Hf Hf Hf Hf Hf O Hf O Hf O O O O O Hf Hf O O O O Hf O O O Hf O O O O O Hf O O O O Hf Hf Hf Hf O O O O O O O O Hf O Hf O O O Hf O O O O Hf O O O O Hf O Hf O O Hf O O La O La Ga O O O Ga O Ga O O Ga Ga O O O Ga O", "tags": "11110110001110111110001100100110001001000111100100111100011001000011011112122121111121212221122221111212121121221211221111211221112211222222122211111111111111111111", "positions_angstrom": [[10.206, 9.161, 13.193], [9.57, 10.074, 12.003], [6.6, 7.923, 11.796], [2.408, 7.482, 9.618], [8.864, 7.868, 6.505], [10.268, 2.189, 11.976], [1.719, 6.54, 10.731], [5.533, 2.681, 6.842], [7.373, 4.471, 6.203], [2.384, 2.802, 9.058], [0.079, 7.662, 12.639], [9.156, 3.828, 10.355], [5.909, 5.152, 11.706], [10.433, 10.126, 8.733], [4.709, 10.317, 10.88], [8.837, 1.153, 9.978], [9.773, 7.051, 10.226], [3.296, 1.732, 9.848], [8.313, 7.339, 9.554], [9.747, 3.645, 5.554], [7.304, 3.575, 8.647], [9.928, 2.061, 5.934], [6.939, 6.344, 12.08], [3.912, 6.046, 15.22], [4.35, 5.27, 8.962], [6.373, 3.944, 7.353], [2.751, 8.843, 10.4], [0.784, 9.171, 7.721], [3.167, 4.187, 8.843], [4.604, 4.986, 14.234], [0.189, 4.998, 11.942], [6.188, 0.344, 5.824], [8.029, 0.079, 7.669], [1.421, 7.861, 8.407], [0.031, 3.582, 11.129], [2.064, 2.247, 7.595], [4.922, 0.519, 8.176], [6.388, 2.191, 11.881], [10.311, 8.581, 6.584], [8.949, 4.845, 6.335], [3.718, 6.763, 9.042], [3.507, 3.759, 14.479], [6.806, 8.876, 13.043], [8.456, 4.542, 9.14], [4.717, 0.961, 9.754], [1.906, 10.106, 7.038], [2.13, 1.106, 6.461], [9.149, 1.058, 11.552], [5.07, 1.144, 6.676], [5.334, 5.141, 7.694], [3.963, 9.008, 11.462], [5.056, 7.835, 11.294], [5.896, 1.907, 10.36], [7.658, 5.868, 9.559], [7.746, 10.481, 6.063], [3.649, 1.097, 5.878], [9.071, 6.394, 5.83], [5.22, 5.005, 10.276], [6.679, 3.766, 12.012], [9.815, 1.931, 7.563], [0.899, 1.515, 5.463], [3.462, 8.977, 12.982], [9.45, 4.824, 7.892], [9.256, 0.728, 8.502], [8.181, 7.773, 7.99], [7.981, 8.925, 5.624], [4.622, 5.325, 12.689], [7.754, 1.39, 12.311], [8.751, 1.072, 5.346], [0.265, 6.567, 11.429], [7.503, 8.36, 10.492], [1.148, 3.186, 10.033], [1.507, 8.511, 19.041], [6.644, 8.604, 22.935], [3.187, 4.521, 19.235], [8.394, 6.02, 21.836], [4.891, 0.769, 21.834], [1.396, 1.721, 17.94], [4.892, 6.018, 21.838], [8.454, 8.47, 19.574], [6.618, 4.489, 19.219], [8.547, 0.796, 16.094], [8.361, 1.724, 17.983], [6.83, 3.173, 17.446], [1.39, 9.899, 23.305], [1.444, 0.523, 19.71], [-0.353, 4.612, 21.357], [1.407, 5.766, 19.652], [-0.357, 8.607, 22.936], [1.392, 6.019, 21.841], [-0.361, 9.861, 21.352], [6.991, 8.501, 17.468], [4.878, 0.529, 19.722], [3.14, 9.856, 21.35], [-0.357, 3.355, 22.938], [6.644, 1.882, 21.546], [1.39, 2.205, 23.362], [3.02, 3.211, 17.292], [8.374, 7.135, 18.082], [3.177, 0.616, 17.769], [1.048, 0.386, 16.083], [8.394, 7.456, 23.363], [2.295, 8.157, 16.295], [4.892, 9.897, 23.307], [6.611, 9.642, 19.206], [-0.356, 7.137, 21.546], [3.099, 5.876, 17.715], [1.433, 3.225, 19.351], [8.39, 9.898, 23.311], [3.178, 9.764, 19.301], [8.394, 0.769, 21.836], [3.143, 8.605, 22.934], [-0.304, 9.572, 19.303], [1.392, 7.459, 23.364], [6.578, 0.638, 17.873], [8.77, 4.831, 15.468], [6.644, 9.855, 21.35], [3.142, 7.131, 21.549], [4.756, 8.605, 18.952], [1.142, 5.362, 16.061], [4.936, 5.693, 19.718], [4.898, 1.781, 17.779], [-0.358, 1.889, 21.543], [2.915, 9.439, 14.811], [8.246, 5.824, 19.707], [6.643, 7.132, 21.547], [8.389, 4.647, 23.308], [1.307, 6.96, 17.594], [2.948, 0.95, 14.376], [6.007, 4.492, 14.788], [4.892, 2.205, 23.36], [3.139, 4.604, 21.354], [-0.299, 4.39, 19.227], [-0.28, 3.089, 17.43], [6.64, 4.606, 21.352], [3.142, 1.882, 21.547], [4.89, 4.646, 23.31], [3.141, 3.353, 22.938], [8.394, 2.206, 23.364], [1.39, 0.771, 21.832], [4.754, 9.288, 15.492], [4.893, 7.456, 23.361], [6.643, 3.353, 22.936], [1.392, 4.648, 23.317], [5.288, 1.663, 15.828], [4.91, 7.424, 16.924], [4.886, 3.263, 19.164], [6.779, -0.111, 14.704], [4.305, 2.116, 14.4], [8.316, 0.494, 19.691], [5.407, 1.651, 13.044], [-0.357, 0.616, 18.074], [1.126, 1.27, 14.416], [9.295, 9.161, 14.548], [7.189, 4.44, 16.119], [1.031, 10.008, 13.634], [0.657, 2.947, 14.587], [9.89, 9.994, 16.139], [-0.163, 4.06, 15.743], [6.823, 5.769, 17.496], [9.95, 8.496, 17.372], [10.028, 5.942, 17.907], [2.799, 4.656, 16.078], [8.452, 3.291, 19.385]]}, "run_times": ["melt and quench of 2 cells with the learned potential PET-MAD, 64 runs (164 atoms): 2,254 to 5,695 s each on 4 vCPUs (AMD EPYC, Intel Xeon).", "r²SCAN relaxation, 128 runs (164 atoms): 129 to 1,368 s each on 16 vCPUs (AMD EPYC, Intel Xeon).", "HSE06 single point, 4 runs (164 atoms): 398 to 776 s each on 16 vCPUs (AMD EPYC)."]}